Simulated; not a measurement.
{"formula": "Ta4CN3", "space_group": "Pm-3m", "property": "core-level binding energy in X-ray photoemission", "of": {"line": "C 1s"}, "method": {"name": "HSE06 without the valence electrons' spin–orbit coupling, with a core electron lifted to the Fermi level on one atom in a supercell of 32 atoms, and the valence electrons relaxed (ΔSCF)", "program": "dft", "known_error": "In our tests without moments, this calculation in HSE06 missed 25 measured lines of B to Ti by 0.45 eV on average, mostly on the low side."}, "notes": ["The energies are the calculation's own, with no measured line to set their scale. In the supercell, the DFT code's search for a lower state of the electrons was off. Satellites, vibrations and surfaces are left out."], "values": {"binding_energy_from_the_fermi_level_eV": 283.0, "counted_from": "the Fermi level"}, "structure": {"cell": {"a": 4.412}, "sites": [["Ta", "1a", 0, 0, 0], ["Ta", "3c", 0, 0.5, 0.5], ["C", "1b", 0.5, 0.5, 0.5], ["N", "3d", 0.5, 0, 0]], "relaxed_in": "r²SCAN", "starting_structure": "an ordered model of a disordered alloy, made by putting other elements into a structure from the Materials Project or the Crystallography Open Database and relaxing it with the learned potential PET-OMat"}, "ground_state": {"method": "r²SCAN", "program": "dft", "energy_above_hull_meV_per_atom": 284, "magnetic_order": "none"}, "notes_on_the_results": {"notes": ["The same calculation in plain r²SCAN gives 283.21 eV. Part of that difference is the core's own, and alike in all of the element's crystals.", "The energies include −0.14 eV, by which a finer search of the k-points moves their zero in the ground state's own functional."]}, "run_times": {"this_property": ["HSE06 single point (8 atoms, 256 k-points): 17 s on 16 vCPUs (AMD EPYC).", "HSE06 ΔSCF core-level binding energy from a ground state and a spin-polarised core-hole run (32 atoms, 4×4×4 k-mesh): 4.0 min on 16 vCPUs (AMD EPYC).", "r²SCAN single point (8 atoms, 256 k-points): 4 s on 4 vCPUs (AMD EPYC).", "r²SCAN ΔSCF core-level binding energy from a ground state and a spin-polarised core-hole run (32 atoms, 4×4×4 k-mesh): 23 s on 16 vCPUs (AMD EPYC).", "Together these used 75 vCPU-minutes."]}}